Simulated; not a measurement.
{"molecule": "Ga(MeCp)", "what": "The cross section and rate for the ionisation of (methylcyclopentadienyl)gallium by electrons, with its polarisability, in the gas", "formula": "C6H7Ga", "ligands": {"MeCp": "methylcyclopentadienyl"}, "about": "Each species is calculated as one molecule in vacuum, in its lowest form found. Molecules are chosen to fill series, and some have never been made.", "series": ["The ions of M(MeCp), in the gas", "The ions of GaX, in the gas", "The ions of Ga(MeCp)Meₙ, in the gas"], "method": {"structure": "The lowest form found of the neutral, a singlet, from starts that the learned potential OrbMol-v2 proposed. It was relaxed in ωB97X-D3(BJ), in PySCF.", "cross_section": "The binary-encounter-Bethe (BEB) model of Kim and Rudd (Phys. Rev. A 50, 3954), a formula with no fitted constant, on the binding and kinetic energies of Hartree–Fock orbitals from PySCF 2.15.1. Those are in def2-TZVP. The level with the largest share (56%) of the orbital that ωB97X-D3(BJ)'s ion lacks is moved to ωB97M-V's vertical ionisation energy, as is any that lies above that, and the others keep Hartree–Fock's energies, which are often too deep. The rates depend strongly on those levels, so they're rougher than the peak. It's the total over all the ions that a collision gives, but leaves out excitation followed by autoionisation. Orbitals of like energies are listed together. Atoms beyond Ne have that basis uncontracted, and SBKJC core potentials, after Huo and Kim (Chem. Phys. Lett. 319, 576). Ionisation from those cores is left out.", "on_G₀W₀'s_levels": "The same sum, on ωB97X-D3(BJ)'s orbitals in that basis, with their binding energies from PySCF's G₀W₀ (density-fitted, by analytic continuation), and with no level moved. Each estimates a band of the photoelectron spectrum, without spin–orbit coupling, though beyond about 20 eV a real band often breaks up into satellites. Levels that DFT puts deeper than 40 eV only keep DFT's energies, and are marked so. A level's make-up is Löwdin's, in the free atoms' orbitals.", "dipole_and_polarisability": "ωB97M-V without its VV10 term, in PySCF, with all electrons in x2c-TZVPPall and diffuse functions. The polarisability is the electronic part alone, from the dipole in small static fields."}, "checks_against_measurements": ["On 13 measured peak cross sections of main-group molecules (etchants, CO2 and halides of Si, Ga, Ge and Sn), BEB on Hartree–Fock's levels is off by a mean of 1.54 Å² (20.6%), and it misses the limits that were set beforehand (20% in values, 50% in their differences, and 85% of those with the right sign). Its mean signed error is -9.8%, and its largest is 3.71 Å². Its differences between related molecules are 38% off, and 10 of the 11 that are clearly not zero have the right sign. On those 13, BEB on G₀W₀'s levels is off by 22.7%, and misses the limits too. On 7 more (alcohols, oxides of nitrogen and C2H2), which are too few to judge, the two are off by 12.5% and 20.6%, or 16.1% and 19.5% with a rough value for SiMe4.", "The rates, and the cross sections away from the peak, aren't checked.", "On 240 measured photoelectron bands up to 20 eV, of 50 small closed-shell molecules with no metal (matched in order), G₀W₀ is off by a mean of 0.24 eV (1.6%) and at most 1.0 eV, which passes the limit of 3% that was set beforehand. On 58 measured first bands of closed shells, many with heavy atoms, G₀W₀ is off by a mean of 0.15 eV (1.3%) and at most 0.5 eV, which passes the limit of 3% that was set beforehand. Radicals' aren't checked.", "On 16 measured polarisabilities (of hydrides, halides, three metallocenes and OsO4), ωB97M-V is off by a mean of 0.31 Å³ (3.6%), which passes the limit of 6% that was set beforehand, as do its trends. It had no case like this one, so this counts as unchecked."], "vertical_ionisation_energy_eV": {"ωB97M-V": 8.42, "PBE0-D3(BJ)": 8.39, "r²SCAN-D4": 8.37, "B2GP-PLYP-D3(BJ)": 8.5, "CCSD(T)": 8.53}, "Hartree–Fock_orbitals_[binding_eV,kinetic_eV,electrons]": [[8.5, 24.6, 2, "moved to the ionisation energy"], [8.7, 26.3, 2], [8.9, 28.6, 2], [13.6, 35.5, 2], [14.1, 38.8, 2], [14.9, 25.9, 2], [14.9, 34.9, 4], [15.8, 28.5, 2], [16.4, 22.6, 2], [18.5, 31.2, 2], [19.7, 33.5, 2], [20.3, 35.3, 2], [24.5, 40.7, 2], [26.1, 44.6, 2], [27.7, 41.5, 2], [30.8, 345.3, 10], [32.3, 64.6, 2], [122.1, 166.7, 6], [178.1, 88.7, 2], [305.7, 435.9, 12]], "BEB_cross_section_Å²": {"10 eV": 0.868, "12 eV": 2.12, "15 eV": 3.81, "20 eV": 7.23, "30 eV": 12.1, "50 eV": 16.1, "70 eV": 16.8, "100 eV": 16.2, "200 eV": 12.8, "500 eV": 7.65, "1000 eV": 4.71}, "its_peak": {"eV": 70, "Å²": 16.8}, "BEB_rate_coefficient_for_Maxwellian_electrons_m³_per_s": {"kT = 2 eV": {"value": 1e-15, "with_the_methods'_highest_and_lowest_ionisation_energies": [9.7e-16, 1e-15]}, "kT = 3 eV": {"value": 5.9e-15, "with_the_methods'_highest_and_lowest_ionisation_energies": [5.8e-15, 6e-15]}, "kT = 5 eV": {"value": 3e-14, "with_the_methods'_highest_and_lowest_ionisation_energies": [3e-14, 3e-14]}, "kT = 10 eV": {"value": 1.3e-13, "with_the_methods'_highest_and_lowest_ionisation_energies": [1.3e-13, 1.3e-13]}}, "on_G₀W₀'s_levels": {"G₀W₀_levels_[binding_eV,kinetic_eV,electrons,make-up]": [[8.5, 31.9, 2, "80% C 2p"], [8.8, 30.8, 2, "85% C 2p"], [8.9, 24.8, 2, "62% Ga 4s, 23% C 2p"], [12.5, 36.4, 2, "73% C 2p, 25% H 1s"], [12.8, 39.5, 2, "87% C 2p"], [13.4, 36.4, 4, "72% C 2p, 24% H 1s"], [13.9, 26.3, 2, "62% C 2p, 28% H 1s"], [14.6, 29.0, 2, "61% C 2p, 33% H 1s"], [14.8, 23.3, 2, "74% C 2p"], [16.7, 33.4, 2, "63% C 2p, 21% H 1s"], [17.6, 33.4, 2, "53% C 2p, 25% H 1s"], [18.0, 36.1, 2, "52% C 2p, 23% C 2s"], [21.3, 45.9, 2, "46% C 2s, 29% C 2p"], [22.3, 62.7, 2, "51% C 2s, 28% C 2p"], [24.0, 149.6, 2, "37% C 2s, 34% Ga 3d"], [24.9, 243.6, 2, "66% Ga 3d, 20% C 2s"], [25.1, 346.3, 8, "98% Ga 3d"], [27.0, 41.6, 2, "62% C 2s, 24% C 2p"], [104.2, 165.6, 6, "100% Ga 3p", "DFT's"], [155.1, 87.9, 2, "100% Ga 3s", "DFT's"], [279.7, 435.4, 12, "99% C 1s", "DFT's"]], "BEB_cross_section_Å²": {"10 eV": 0.749, "12 eV": 1.92, "15 eV": 4.0, "20 eV": 8.01, "30 eV": 13.5, "50 eV": 17.7, "70 eV": 18.4, "100 eV": 17.8, "200 eV": 14.1, "500 eV": 8.43, "1000 eV": 5.2}, "its_peak": {"eV": 70, "Å²": 18.4}, "BEB_rate_coefficient_for_Maxwellian_electrons_m³_per_s": {"kT = 2 eV": 9.4e-16, "kT = 3 eV": 5.9e-15, "kT = 5 eV": 3.2e-14, "kT = 10 eV": 1.4e-13}, "agreement": "Its first level, at 8.54 eV, is 1% above ωB97M-V's vertical ionisation energy. Its peak is 10% above that on Hartree–Fock's levels, and its rate at kT = 3 eV is within 1% of theirs."}, "in_ωB97M-V": {"dipole_moment_D": 0.35, "mean_polarisability_Å³": 14.9}, "atoms_in_ωB97X-D3(BJ)_Å": "Ga 0.000 0.000 0.000; C -1.220 0.503 1.995; C -1.917 -0.553 1.346; C -2.160 -1.932 1.895; C -2.390 -0.043 0.105; C -1.997 1.320 -0.004; C -1.272 1.658 1.166; H -0.735 0.435 2.970; H -2.252 -2.675 1.088; H -1.342 -2.249 2.559; H -3.094 -1.960 2.481; H -2.964 -0.606 -0.633; H -2.208 1.983 -0.844; H -0.827 2.628 1.388", "run_times": ["ωB97X-D3(BJ) relaxations of a neutral species, with its vibrations, and its single points in four functionals and with spin–orbit coupling, and its ions at that structure, its Hartree–Fock orbitals and its dipole in small fields, in PySCF (14 atoms): 583 s on 8 vCPUs (Intel Xeon).", "ωB97X-D3(BJ) single points of a neutral and its cation, with the neutral's Hartree–Fock orbitals and G0W0 levels, in PySCF (14 atoms): 132 s on 4 vCPUs (AMD EPYC)."]}